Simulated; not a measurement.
{"material": "amorphous Ga₀.₉Ti₀.₁O₁.₅₅ on GaN", "family": "amorphous insulators on GaN and silicon carbide", "design": {"channel": "GaN", "host": "Ga", "guest": "Ti", "share": 0.1, "nitrogen": 0}, "what": "one periodic stack of amorphous Ga₀.₉Ti₀.₁O₁.₅₅ and GaN(0001), with two interfaces", "formula": "Ga164Ti5H18N120O85", "method": "Quenched from the melt with the learned potential PET-MAD, and partly relaxed in r²SCAN with the channel's inner planes held. The barriers use this stack's line-up, HSE06 edges for the channel, and dielectric-dependent PBE0 edges for the vibrating glass. The channel is two mirrored halves, whose backs are capped with hydrogen and face each other across a gap.", "check_against_measurements": {"summary": "Barriers for holes were compared with 18 photoemission values from three groups, mostly of simple oxides on GaN. A change of insulator within one group's values was 0.63 eV off, against 1.03 eV for predicting no change, but among the metal oxides alone it was hardly better than predicting no change. Barriers for electrons failed the same check (1.6 eV off, no better than no change), and oxynitrides, the interface's own dipole and the other properties are unchecked.", "properties": {"barrier for holes": {"bar": "missed, with an error in a change of 0.63 eV, where 0.5 was allowed and predicting no change gives 1.03", "least_change_taken_as_resolved": "0.65 eV"}}, "failed": {"barrier for electrons": "an error in a change of 1.63 eV, against a bar of 0.50 and 1.60 for predicting no change"}}, "known_limit": "Against 12 measured cases on GaN and SiC, ten of this method's conduction edges were within about 0.8 eV, as often high as low. MgO's was about 3 eV too low, and that of an oxide of Al and Ti 1.5 eV too high. So a change in the barrier for electrons between insulators was no better than predicting none.", "caveats": ["By our own rule, a cell is partly crystallised if its cations' strongest Bragg peak is over half a perfect crystal's. Glassy ones have 0.15 to 0.4 of it, and some lie between.", "The hybrid's gaps of these glasses can miss those of real films by about 2 eV either way. Silica's is 9.9 eV against a measured 8.9 (Afanas'ev and Stesmans, 2000), and MgO's barriers on GaN are 2.3 eV for holes and 0.1 for electrons, against a measured 1.2 and 2.8 (Supardan and colleagues, 2019)."], "against_photoemission": "This very pair wasn't compared. In the check's Ga₂O₃ on GaN, the insulator's conduction edge over the channel's valence edge is 0.38 eV below one group's measured value, and the barrier for holes is within 0.1 eV of one group's measured value. This design may miss by another amount.", "quench_ps": 14.1, "partly_crystallised": false, "strongest_bragg_peak_of_the_cations": 0.431, "barriers_ev": {"electrons": 0.592, "holes": 1.092}, "r2scan_gap_at_one_k_point_ev": 2.274, "largest_force_left_ev_angstrom": 0.086, "structure_from_learned_potential": {"lattice_angstrom": [[9.567, 5.524, 0.0], [-9.567, 5.524, 0.0], [0.0, 0.0, 46.175]], "sites_fractional": [["Ga", 0.9956, 0.4978, 0.6094], ["Ga", 0.1688, 0.8307, 0.6067], ["Ga", 0.002, 0.9993, 0.6078], ["Ga", 0.167, 0.3334, 0.6082], ["Ga", 0.3345, 0.6638, 0.6076], ["Ga", 0.3327, 0.1664, 0.6061], ["Ga", 0.4994, 0.5015, 0.6081], ["Ga", 0.6718, 0.8349, 0.6064], ["Ga", 0.4985, 0.9983, 0.605], ["Ga", 0.6623, 0.337, 0.6084], ["Ga", 0.8344, 0.6672, 0.6092], ["Ga", 0.8333, 0.1741, 0.6068], ["N", 0.1655, 0.6621, 0.5946], ["N", 0.3323, 0.9975, 0.5926], ["N", 0.1652, 0.1655, 0.5936], ["N", 0.3345, 0.5004, 0.5933], ["N", 0.5019, 0.8309, 0.5933], ["N", 0.4974, 0.335, 0.5935], ["N", 0.6689, 0.6671, 0.5942], ["N", 0.8376, 0.0063, 0.5939], ["N", 0.6631, 0.1698, 0.5934], ["N", 0.831, 0.5008, 0.5941], ["N", 0.0009, 0.8307, 0.5939], ["N", 0.0005, 0.3363, 0.594], ["Ga", 0.1662, 0.6654, 0.5518], ["Ga", 0.3329, 0.9996, 0.5507], ["Ga", 0.1662, 0.1666, 0.5515], ["Ga", 0.3337, 0.5, 0.5515], ["Ga", 0.5, 0.8323, 0.5511], ["Ga", 0.5001, 0.3339, 0.5514], ["Ga", 0.6671, 0.6663, 0.5517], ["Ga", 0.8345, 0.0014, 0.5515], ["Ga", 0.6664, 0.1678, 0.5512], ["Ga", 0.8332, 0.5005, 0.552], ["Ga", 0.9997, 0.8326, 0.5516], ["Ga", 0.0005, 0.3344, 0.5518], ["N", 0.0, 0.5, 0.5375], ["N", 0.1667, 0.8333, 0.5375], ["N", 0.0, 0.0, 0.5375], ["N", 0.1667, 0.3333, 0.5375], ["N", 0.3333, 0.6667, 0.5375], ["N", 0.3333, 0.1667, 0.5375], ["N", 0.5, 0.5, 0.5375], ["N", 0.6667, 0.8333, 0.5375], ["N", 0.5, 0.0, 0.5375], ["N", 0.6667, 0.3333, 0.5375], ["N", 0.8333, 0.6667, 0.5375], ["N", 0.8333, 0.1667, 0.5375], ["Ga", 0.0, 0.5, 0.4951], ["Ga", 0.1667, 0.8333, 0.4951], ["Ga", 0.0, 0.0, 0.4951], ["Ga", 0.1667, 0.3333, 0.4951], ["Ga", 0.3333, 0.6667, 0.4951], ["Ga", 0.3333, 0.1667, 0.4951], ["Ga", 0.5, 0.5, 0.4951], ["Ga", 0.6667, 0.8333, 0.4951], ["Ga", 0.5, 0.0, 0.4951], ["Ga", 0.6667, 0.3333, 0.4951], ["Ga", 0.8333, 0.6667, 0.4951], ["Ga", 0.8333, 0.1667, 0.4951], ["N", 0.1667, 0.6667, 0.4813], ["N", 0.3333, 1.0, 0.4813], ["N", 0.1667, 0.1667, 0.4813], ["N", 0.3333, 0.5, 0.4813], ["N", 0.5, 0.8333, 0.4813], ["N", 0.5, 0.3333, 0.4813], ["N", 0.6667, 0.6667, 0.4813], ["N", 0.8333, 1.0, 0.4813], ["N", 0.6667, 0.1667, 0.4813], ["N", 0.8333, 0.5, 0.4813], ["N", 0.0, 0.8333, 0.4813], ["N", 1.0, 0.3333, 0.4813], ["Ga", 0.1667, 0.6667, 0.4389], ["Ga", 0.3333, 1.0, 0.4389], ["Ga", 0.1667, 0.1667, 0.4389], ["Ga", 0.3333, 0.5, 0.4389], ["Ga", 0.5, 0.8333, 0.4389], ["Ga", 0.5, 0.3333, 0.4389], ["Ga", 0.6667, 0.6667, 0.4389], ["Ga", 0.8333, 1.0, 0.4389], ["Ga", 0.6667, 0.1667, 0.4389], ["Ga", 0.8333, 0.5, 0.4389], ["Ga", 0.0, 0.8333, 0.4389], ["Ga", 1.0, 0.3333, 0.4389], ["N", 0.0, 0.5, 0.425], ["N", 0.1667, 0.8333, 0.425], ["N", 0.0, 0.0, 0.425], ["N", 0.1667, 0.3333, 0.425], ["N", 0.3333, 0.6667, 0.425], ["N", 0.3333, 0.1667, 0.425], ["N", 0.5, 0.5, 0.425], ["N", 0.6667, 0.8333, 0.425], ["N", 0.5, 0.0, 0.425], ["N", 0.6667, 0.3333, 0.425], ["N", 0.8333, 0.6667, 0.425], ["N", 0.8333, 0.1667, 0.425], ["Ga", 0.0, 0.5, 0.3827], ["Ga", 0.1667, 0.8333, 0.3827], ["Ga", 0.0, 0.0, 0.3827], ["Ga", 0.1667, 0.3333, 0.3827], ["Ga", 0.3333, 0.6667, 0.3827], ["Ga", 0.3333, 0.1667, 0.3827], ["Ga", 0.5, 0.5, 0.3827], ["Ga", 0.6667, 0.8333, 0.3827], ["Ga", 0.5, 0.0, 0.3827], ["Ga", 0.6667, 0.3333, 0.3827], ["Ga", 0.8333, 0.6667, 0.3827], ["Ga", 0.8333, 0.1667, 0.3827], ["N", 0.1667, 0.6667, 0.3688], ["N", 0.3333, 1.0, 0.3688], ["N", 0.1667, 0.1667, 0.3688], ["N", 0.3333, 0.5, 0.3688], ["N", 0.5, 0.8333, 0.3688], ["N", 0.5, 0.3333, 0.3688], ["N", 0.6667, 0.6667, 0.3688], ["N", 0.8333, 1.0, 0.3688], ["N", 0.6667, 0.1667, 0.3688], ["N", 0.8333, 0.5, 0.3688], ["N", 0.0, 0.8333, 0.3688], ["N", 1.0, 0.3333, 0.3688], ["H", 0.3333, 1.0, 0.3467], ["H", 0.1667, 0.1667, 0.3467], ["H", 0.3333, 0.5, 0.3467], ["H", 0.5, 0.8333, 0.3467], ["H", 0.6667, 0.6667, 0.3467], ["H", 0.6667, 0.1667, 0.3467], ["H", 0.8333, 0.5, 0.3467], ["H", 0.0, 0.8333, 0.3467], ["H", 1.0, 0.3333, 0.3467], ["Ga", 0.0058, 0.5045, 0.9987], ["Ga", 0.1699, 0.8296, 0.0001], ["Ga", 0.0052, 0.9948, 0.0003], ["Ga", 0.1691, 0.3293, 0.9989], ["Ga", 0.336, 0.6624, 0.0016], ["Ga", 0.3363, 0.1653, 0.0029], ["Ga", 0.4984, 0.4966, 0.9995], ["Ga", 0.6705, 0.8327, 0.001], ["Ga", 0.5042, 0.0001, 0.9998], ["Ga", 0.6667, 0.3288, 0.9995], ["Ga", 0.8295, 0.6587, 0.0003], ["Ga", 0.8365, 0.1642, 0.0004], ["N", 0.1713, 0.6662, 0.0146], ["N", 0.3366, 0.9975, 0.0143], ["N", 0.1671, 0.1635, 0.0144], ["N", 0.3324, 0.494, 0.0142], ["N", 0.5031, 0.8326, 0.0137], ["N", 0.5023, 0.3334, 0.0143], ["N", 0.6641, 0.663, 0.0142], ["N", 0.8392, 0.9988, 0.0142], ["N", 0.6712, 0.1657, 0.0142], ["N", 0.8346, 0.4955, 0.0132], ["N", 0.0001, 0.8247, 0.014], ["N", 0.0035, 0.3345, 0.0122], ["Ga", 0.1669, 0.6666, 0.0564], ["Ga", 0.3339, 0.999, 0.0564], ["Ga", 0.1663, 0.1664, 0.0564], ["Ga", 0.3332, 0.4987, 0.0563], ["Ga", 0.5007, 0.8336, 0.0561], ["Ga", 0.5009, 0.3341, 0.0564], ["Ga", 0.6661, 0.666, 0.0562], ["Ga", 0.8344, 0.0, 0.0563], ["Ga", 0.6673, 0.1669, 0.0562], ["Ga", 0.8336, 0.4993, 0.0557], ["Ga", 0.0, 0.832, 0.0561], ["Ga", 0.0009, 0.3341, 0.0554], ["N", 0.0, 0.5, 0.0701], ["N", 0.1667, 0.8333, 0.0701], ["N", 0.0, 0.0, 0.0701], ["N", 0.1667, 0.3333, 0.0701], ["N", 0.3333, 0.6667, 0.0701], ["N", 0.3333, 0.1667, 0.0701], ["N", 0.5, 0.5, 0.0701], ["N", 0.6667, 0.8333, 0.0701], ["N", 0.5, 0.0, 0.0701], ["N", 0.6667, 0.3333, 0.0701], ["N", 0.8333, 0.6667, 0.0701], ["N", 0.8333, 0.1667, 0.0701], ["Ga", 0.0, 0.5, 0.1125], ["Ga", 0.1667, 0.8333, 0.1125], ["Ga", 0.0, 0.0, 0.1125], ["Ga", 0.1667, 0.3333, 0.1125], ["Ga", 0.3333, 0.6667, 0.1125], ["Ga", 0.3333, 0.1667, 0.1125], ["Ga", 0.5, 0.5, 0.1125], ["Ga", 0.6667, 0.8333, 0.1125], ["Ga", 0.5, 0.0, 0.1125], ["Ga", 0.6667, 0.3333, 0.1125], ["Ga", 0.8333, 0.6667, 0.1125], ["Ga", 0.8333, 0.1667, 0.1125], ["N", 0.1667, 0.6667, 0.1264], ["N", 0.3333, 1.0, 0.1264], ["N", 0.1667, 0.1667, 0.1264], ["N", 0.3333, 0.5, 0.1264], ["N", 0.5, 0.8333, 0.1264], ["N", 0.5, 0.3333, 0.1264], ["N", 0.6667, 0.6667, 0.1264], ["N", 0.8333, 1.0, 0.1264], ["N", 0.6667, 0.1667, 0.1264], ["N", 0.8333, 0.5, 0.1264], ["N", 0.0, 0.8333, 0.1264], ["N", 1.0, 0.3333, 0.1264], ["Ga", 0.1667, 0.6667, 0.1687], ["Ga", 0.3333, 1.0, 0.1687], ["Ga", 0.1667, 0.1667, 0.1687], ["Ga", 0.3333, 0.5, 0.1687], ["Ga", 0.5, 0.8333, 0.1687], ["Ga", 0.5, 0.3333, 0.1687], ["Ga", 0.6667, 0.6667, 0.1687], ["Ga", 0.8333, 1.0, 0.1687], ["Ga", 0.6667, 0.1667, 0.1687], ["Ga", 0.8333, 0.5, 0.1687], ["Ga", 0.0, 0.8333, 0.1687], ["Ga", 1.0, 0.3333, 0.1687], ["N", 0.0, 0.5, 0.1826], ["N", 0.1667, 0.8333, 0.1826], ["N", 0.0, 0.0, 0.1826], ["N", 0.1667, 0.3333, 0.1826], ["N", 0.3333, 0.6667, 0.1826], ["N", 0.3333, 0.1667, 0.1826], ["N", 0.5, 0.5, 0.1826], ["N", 0.6667, 0.8333, 0.1826], ["N", 0.5, 0.0, 0.1826], ["N", 0.6667, 0.3333, 0.1826], ["N", 0.8333, 0.6667, 0.1826], ["N", 0.8333, 0.1667, 0.1826], ["Ga", 0.0, 0.5, 0.225], ["Ga", 0.1667, 0.8333, 0.225], ["Ga", 0.0, 0.0, 0.225], ["Ga", 0.1667, 0.3333, 0.225], ["Ga", 0.3333, 0.6667, 0.225], ["Ga", 0.3333, 0.1667, 0.225], ["Ga", 0.5, 0.5, 0.225], ["Ga", 0.6667, 0.8333, 0.225], ["Ga", 0.5, 0.0, 0.225], ["Ga", 0.6667, 0.3333, 0.225], ["Ga", 0.8333, 0.6667, 0.225], ["Ga", 0.8333, 0.1667, 0.225], ["N", 0.1667, 0.6667, 0.2388], ["N", 0.3333, 1.0, 0.2388], ["N", 0.1667, 0.1667, 0.2388], ["N", 0.3333, 0.5, 0.2388], ["N", 0.5, 0.8333, 0.2388], ["N", 0.5, 0.3333, 0.2388], ["N", 0.6667, 0.6667, 0.2388], ["N", 0.8333, 1.0, 0.2388], ["N", 0.6667, 0.1667, 0.2388], ["N", 0.8333, 0.5, 0.2388], ["N", 0.0, 0.8333, 0.2388], ["N", 1.0, 0.3333, 0.2388], ["H", 0.3333, 1.0, 0.2609], ["H", 0.1667, 0.1667, 0.2609], ["H", 0.3333, 0.5, 0.2609], ["H", 0.5, 0.8333, 0.2609], ["H", 0.6667, 0.6667, 0.2609], ["H", 0.6667, 0.1667, 0.2609], ["H", 0.8333, 0.5, 0.2609], ["H", 0.0, 0.8333, 0.2609], ["H", 1.0, 0.3333, 0.2609], ["O", 0.5775, 0.8203, 0.7427], ["Ga", 0.071, 0.0923, 0.8847], ["Ga", 0.3281, 0.4875, 0.6645], ["O", 0.1855, 0.148, 0.8094], ["O", 0.7857, 0.4903, 0.9117], ["O", 0.5375, 0.9541, 0.8572], ["O", 0.1305, 0.9696, 0.749], ["O", 0.7983, 0.9542, 0.8608], ["O", 0.7081, 0.9356, 0.8032], ["O", 0.0158, 0.9613, 0.9611], ["O", 0.434, 0.3976, 0.8467], ["O", 0.3315, 0.1577, 0.9627], ["O", 0.6932, 0.851, 0.9607], ["O", 0.4942, 0.3174, 0.918], ["O", 0.9581, 0.4077, 0.8068], ["O", 0.0717, 0.4142, 0.7501], ["Ga", 0.2232, 0.9106, 0.7198], ["O", 0.6005, 0.6161, 0.9116], ["O", 0.3739, 0.7307, 0.9125], ["Ga", 0.8317, 0.8353, 0.6697], ["Ga", 0.8437, 0.8261, 0.9467], ["O", 0.3263, 0.1356, 0.6451], ["O", 0.2269, 0.9472, 0.7996], ["Ga", 0.9471, 0.4574, 0.7687], ["O", 0.66, 0.1424, 0.9117], ["Ga", 0.3287, 0.3105, 0.9348], ["Ga", 0.627, 0.6896, 0.731], ["O", 0.9633, 0.6365, 0.7692], ["O", 0.0395, 0.5554, 0.9603], ["O", 0.7012, 0.5786, 0.8017], ["O", 0.0065, 0.9659, 0.6474], ["Ga", 0.4459, 0.3396, 0.7337], ["O", 0.4888, 0.3668, 0.6946], ["Ga", 0.704, 0.9735, 0.7639], ["O", 0.7547, 0.3914, 0.7637], ["O", 0.4514, 0.8896, 0.7893], ["Ga", 0.7996, 0.3132, 0.8302], ["Ga", 0.3891, 0.7577, 0.7613], ["O", 0.7552, 0.7066, 0.8535], ["O", 0.828, 0.6746, 0.6503], ["Ga", 0.9539, 0.9284, 0.738], ["O", 0.18, 0.3456, 0.6466], ["O", 0.0266, 0.698, 0.8384], ["O", 0.4777, 0.2582, 0.7976], ["Ga", 0.1429, 0.7839, 0.7789], ["O", 0.1085, 0.9785, 0.8644], ["Ga", 0.0997, 0.439, 0.7086], ["O", 0.9545, 0.4912, 0.6486], ["Ga", 0.6518, 0.4878, 0.9353], ["O", 0.682, 0.6862, 0.6929], ["O", 0.7084, 0.8701, 0.6463], ["O", 0.8754, 0.8384, 0.9082], ["Ga", 0.7666, 0.578, 0.7641], ["O", 0.3625, 0.0255, 0.9185], ["O", 0.3386, 0.6625, 0.6488], ["O", 0.7902, 0.6485, 0.9608], ["O", 0.8065, 0.4969, 0.6924], ["Ga", 0.1629, 0.9801, 0.6654], ["O", 0.9503, 0.1391, 0.9035], ["Ga", 0.6709, 0.0067, 0.6586], ["O", 0.5894, 0.5146, 0.7452], ["O", 0.6407, 0.094, 0.7501], ["Ga", 0.2852, 0.1285, 0.7767], ["O", 0.1877, 0.6499, 0.7932], ["Ga", 0.6766, 0.0024, 0.9414], ["Ga", 0.0043, 0.2437, 0.9375], ["O", 0.5388, 0.0247, 0.9604], ["O", 0.8224, 0.2164, 0.8601], ["O", 0.646, 0.3533, 0.6484], ["Ga", 0.9408, 0.5079, 0.9256], ["Ti", 0.7257, 0.7889, 0.8859], ["O", 0.379, 0.5918, 0.7589], ["Ga", 0.5685, 0.9776, 0.8177], ["O", 0.6465, 0.3254, 0.9601], ["O", 0.3303, 0.4477, 0.9089], ["O", 0.6626, 0.1676, 0.808], ["O", 0.8053, 0.7594, 0.7494], ["Ga", 0.7894, 0.3275, 0.6714], ["O", 0.2858, 0.0695, 0.6961], ["Ga", 0.2255, 0.7074, 0.9392], ["Ti", 0.538, 0.1748, 0.9312], ["Ga", 0.8739, 0.1088, 0.7098], ["O", 0.2032, 0.8451, 0.9599], ["O", 0.129, 0.2621, 0.863], ["O", 0.6621, 0.9104, 0.9068], ["Ga", 0.2458, 0.3016, 0.8318], ["O", 0.0377, 0.4722, 0.8588], ["Ti", 0.2194, 0.01, 0.9389], ["Ga", 0.4336, 0.6114, 0.9328], ["O", 0.0034, 0.3844, 0.9156], ["Ga", 0.4224, 0.7749, 0.8738], ["O", 0.2727, 0.4666, 0.7021], ["O", 0.1677, 0.3048, 0.9586], ["Ga", 0.5573, 0.0394, 0.714], ["O", 0.2846, 0.2906, 0.7561], ["O", 0.6058, 0.1888, 0.6897], ["O", 0.4976, 0.9682, 0.6452], ["Ga", 0.0985, 0.6599, 0.8701], ["O", 0.476, 0.4843, 0.959], ["O", 0.1871, 0.8269, 0.6478], ["Ga", 0.649, 0.5173, 0.673], ["O", 0.6892, 0.9998, 0.6975], ["O", 0.4385, 0.1709, 0.7473], ["O", 0.2241, 0.4297, 0.8091], ["Ga", 0.5961, 0.215, 0.7729], ["Ga", 0.9976, 0.3097, 0.8785], ["O", 0.843, 0.1491, 0.9599], ["O", 0.4986, 0.5139, 0.6484], ["Ga", 0.5746, 0.4087, 0.8204], ["Ga", 0.7064, 0.0515, 0.879], ["O", 0.2646, 0.6946, 0.8514], ["Ti", 0.9795, 0.6295, 0.6782], ["O", 0.5194, 0.6855, 0.8661], ["O", 0.3858, 0.8935, 0.7007], ["O", 0.9311, 0.8475, 0.8104], ["Ga", 0.2363, 0.4236, 0.7663], ["O", 0.1912, 0.1367, 0.9166], ["O", 0.0573, 0.818, 0.6947], ["O", 0.924, 0.9738, 0.6997], ["O", 0.7354, 0.4331, 0.8398], ["O", 0.3325, 0.6487, 0.9619], ["Ga", 0.4657, 0.5086, 0.8796], ["Ga", 0.8455, 0.6384, 0.8301], ["Ga", 0.3418, 0.8186, 0.6641], ["Ti", 0.1461, 0.5372, 0.8226], ["O", 0.8849, 0.0561, 0.7486], ["O", 0.7986, 0.1837, 0.6464], ["O", 0.0943, 0.6774, 0.909], ["O", 0.9217, 0.2878, 0.699], ["Ga", 0.1086, 0.9613, 0.8259], ["Ga", 0.4559, 0.2055, 0.6752], ["O", 0.2549, 0.8066, 0.7473], ["Ga", 0.7946, 0.8681, 0.8265], ["O", 0.0941, 0.5973, 0.699]]}, "structure_after_r2scan": {"lattice_angstrom": [[9.567, 5.524, 0.0], [-9.567, 5.524, 0.0], [0.0, 0.0, 46.175]], "sites_fractional": [["Ga", 0.9946, 0.4992, 0.6093], ["Ga", 0.1674, 0.8314, 0.6061], ["Ga", 0.9995, 0.9994, 0.6078], ["Ga", 0.1654, 0.3332, 0.608], ["Ga", 0.3328, 0.6636, 0.6074], ["Ga", 0.3316, 0.1663, 0.6062], ["Ga", 0.4972, 0.5014, 0.6083], ["Ga", 0.6698, 0.8349, 0.6065], ["Ga", 0.497, 0.9984, 0.6047], ["Ga", 0.6608, 0.3369, 0.6085], ["Ga", 0.8322, 0.6669, 0.6094], ["Ga", 0.8317, 0.1749, 0.607], ["N", 0.1646, 0.6628, 0.5943], ["N", 0.3315, 0.9985, 0.5923], ["N", 0.1639, 0.1652, 0.5936], ["N", 0.333, 0.5004, 0.5932], ["N", 0.5003, 0.8307, 0.5931], ["N", 0.4959, 0.3352, 0.5936], ["N", 0.6671, 0.6672, 0.5943], ["N", 0.8357, 0.0068, 0.5939], ["N", 0.6618, 0.1699, 0.5933], ["N", 0.8295, 0.5009, 0.5941], ["N", 0.999, 0.8307, 0.5939], ["N", 0.9989, 0.3367, 0.5941], ["Ga", 0.1661, 0.6654, 0.5517], ["Ga", 0.3329, 0.9999, 0.5507], ["Ga", 0.166, 0.1666, 0.5516], ["Ga", 0.3336, 0.5, 0.5515], ["Ga", 0.4999, 0.8322, 0.5511], ["Ga", 0.4999, 0.334, 0.5515], ["Ga", 0.6669, 0.6662, 0.5518], ["Ga", 0.8343, 0.0015, 0.5516], ["Ga", 0.6663, 0.1679, 0.5513], ["Ga", 0.8329, 0.5004, 0.552], ["Ga", 0.9993, 0.8325, 0.5517], ["Ga", 0.0002, 0.3343, 0.5518], ["N", 0.0, 0.5, 0.5375], ["N", 0.1667, 0.8333, 0.5375], ["N", 0.0, 0.0, 0.5375], ["N", 0.1667, 0.3333, 0.5375], ["N", 0.3333, 0.6667, 0.5375], ["N", 0.3333, 0.1667, 0.5375], ["N", 0.5, 0.5, 0.5375], ["N", 0.6667, 0.8333, 0.5375], ["N", 0.5, 0.0, 0.5375], ["N", 0.6667, 0.3333, 0.5375], ["N", 0.8333, 0.6667, 0.5375], ["N", 0.8333, 0.1667, 0.5375], ["Ga", 0.0, 0.5, 0.4951], ["Ga", 0.1667, 0.8333, 0.4951], ["Ga", 0.0, 0.0, 0.4951], ["Ga", 0.1667, 0.3333, 0.4951], ["Ga", 0.3333, 0.6667, 0.4951], ["Ga", 0.3333, 0.1667, 0.4951], ["Ga", 0.5, 0.5, 0.4951], ["Ga", 0.6667, 0.8333, 0.4951], ["Ga", 0.5, 0.0, 0.4951], ["Ga", 0.6667, 0.3333, 0.4951], ["Ga", 0.8333, 0.6667, 0.4951], ["Ga", 0.8333, 0.1667, 0.4951], ["N", 0.1667, 0.6667, 0.4813], ["N", 0.3333, 1.0, 0.4813], ["N", 0.1667, 0.1667, 0.4813], ["N", 0.3333, 0.5, 0.4813], ["N", 0.5, 0.8333, 0.4813], ["N", 0.5, 0.3333, 0.4813], ["N", 0.6667, 0.6667, 0.4813], ["N", 0.8333, 1.0, 0.4813], ["N", 0.6667, 0.1667, 0.4813], ["N", 0.8333, 0.5, 0.4813], ["N", 0.0, 0.8333, 0.4813], ["N", 1.0, 0.3333, 0.4813], ["Ga", 0.1667, 0.6667, 0.4389], ["Ga", 0.3333, 1.0, 0.4389], ["Ga", 0.1667, 0.1667, 0.4389], ["Ga", 0.3333, 0.5, 0.4389], ["Ga", 0.5, 0.8333, 0.4389], ["Ga", 0.5, 0.3333, 0.4389], ["Ga", 0.6667, 0.6667, 0.4389], ["Ga", 0.8333, 1.0, 0.4389], ["Ga", 0.6667, 0.1667, 0.4389], ["Ga", 0.8333, 0.5, 0.4389], ["Ga", 0.0, 0.8333, 0.4389], ["Ga", 1.0, 0.3333, 0.4389], ["N", 0.0, 0.5, 0.425], ["N", 0.1667, 0.8333, 0.425], ["N", 0.0, 0.0, 0.425], ["N", 0.1667, 0.3333, 0.425], ["N", 0.3333, 0.6667, 0.425], ["N", 0.3333, 0.1667, 0.425], ["N", 0.5, 0.5, 0.425], ["N", 0.6667, 0.8333, 0.425], ["N", 0.5, 0.0, 0.425], ["N", 0.6667, 0.3333, 0.425], ["N", 0.8333, 0.6667, 0.425], ["N", 0.8333, 0.1667, 0.425], ["Ga", 0.0, 0.5, 0.3827], ["Ga", 0.1667, 0.8333, 0.3827], ["Ga", 0.0, 0.0, 0.3827], ["Ga", 0.1667, 0.3333, 0.3827], ["Ga", 0.3333, 0.6667, 0.3827], ["Ga", 0.3333, 0.1667, 0.3827], ["Ga", 0.5, 0.5, 0.3827], ["Ga", 0.6667, 0.8333, 0.3827], ["Ga", 0.5, 0.0, 0.3827], ["Ga", 0.6667, 0.3333, 0.3827], ["Ga", 0.8333, 0.6667, 0.3827], ["Ga", 0.8333, 0.1667, 0.3827], ["N", 0.1667, 0.6667, 0.3688], ["N", 0.3333, 1.0, 0.3688], ["N", 0.1667, 0.1667, 0.3688], ["N", 0.3333, 0.5, 0.3688], ["N", 0.5, 0.8333, 0.3688], ["N", 0.5, 0.3333, 0.3688], ["N", 0.6667, 0.6667, 0.3688], ["N", 0.8333, 1.0, 0.3688], ["N", 0.6667, 0.1667, 0.3688], ["N", 0.8333, 0.5, 0.3688], ["N", 0.0, 0.8333, 0.3688], ["N", 1.0, 0.3333, 0.3688], ["H", 0.3333, 1.0, 0.3467], ["H", 0.1667, 0.1667, 0.3467], ["H", 0.3333, 0.5, 0.3467], ["H", 0.5, 0.8333, 0.3467], ["H", 0.6667, 0.6667, 0.3467], ["H", 0.6667, 0.1667, 0.3467], ["H", 0.8333, 0.5, 0.3467], ["H", 0.0, 0.8333, 0.3467], ["H", 1.0, 0.3333, 0.3467], ["Ga", 0.0054, 0.5078, 0.999], ["Ga", 0.1694, 0.8324, 0.0002], ["Ga", 0.0046, 0.9971, 0.0004], ["Ga", 0.1684, 0.3317, 0.9991], ["Ga", 0.3353, 0.6645, 0.0019], ["Ga", 0.3358, 0.1676, 0.0029], ["Ga", 0.4981, 0.4988, 0.9996], ["Ga", 0.6697, 0.835, 0.001], ["Ga", 0.5032, 0.0024, 0.9998], ["Ga", 0.6662, 0.3313, 0.9994], ["Ga", 0.8291, 0.6614, 0.0002], ["Ga", 0.8358, 0.1665, 0.0007], ["N", 0.1713, 0.6691, 0.0147], ["N", 0.3364, 0.0002, 0.0143], ["N", 0.1668, 0.1658, 0.0144], ["N", 0.3322, 0.4961, 0.0143], ["N", 0.5026, 0.8351, 0.0137], ["N", 0.5021, 0.3355, 0.0143], ["N", 0.6637, 0.6654, 0.0142], ["N", 0.8388, 0.001, 0.0143], ["N", 0.6703, 0.168, 0.0142], ["N", 0.8339, 0.4978, 0.0132], ["N", 0.9998, 0.827, 0.014], ["N", 0.0032, 0.337, 0.0123], ["Ga", 0.167, 0.6671, 0.0565], ["Ga", 0.3339, 0.9995, 0.0564], ["Ga", 0.1661, 0.1667, 0.0565], ["Ga", 0.3332, 0.4989, 0.0563], ["Ga", 0.5006, 0.834, 0.0562], ["Ga", 0.5009, 0.3344, 0.0564], ["Ga", 0.666, 0.6663, 0.0563], ["Ga", 0.8343, 0.0002, 0.0563], ["Ga", 0.6671, 0.1672, 0.0562], ["Ga", 0.8334, 0.4996, 0.0557], ["Ga", 0.9999, 0.8321, 0.0561], ["Ga", 0.0008, 0.3344, 0.0555], ["N", 0.0, 0.5, 0.0701], ["N", 0.1667, 0.8333, 0.0701], ["N", 0.0, 0.0, 0.0701], ["N", 0.1667, 0.3333, 0.0701], ["N", 0.3333, 0.6667, 0.0701], ["N", 0.3333, 0.1667, 0.0701], ["N", 0.5, 0.5, 0.0701], ["N", 0.6667, 0.8333, 0.0701], ["N", 0.5, 0.0, 0.0701], ["N", 0.6667, 0.3333, 0.0701], ["N", 0.8333, 0.6667, 0.0701], ["N", 0.8333, 0.1667, 0.0701], ["Ga", 0.0, 0.5, 0.1125], ["Ga", 0.1667, 0.8333, 0.1125], ["Ga", 0.0, 0.0, 0.1125], ["Ga", 0.1667, 0.3333, 0.1125], ["Ga", 0.3333, 0.6667, 0.1125], ["Ga", 0.3333, 0.1667, 0.1125], ["Ga", 0.5, 0.5, 0.1125], ["Ga", 0.6667, 0.8333, 0.1125], ["Ga", 0.5, 0.0, 0.1125], ["Ga", 0.6667, 0.3333, 0.1125], ["Ga", 0.8333, 0.6667, 0.1125], ["Ga", 0.8333, 0.1667, 0.1125], ["N", 0.1667, 0.6667, 0.1264], ["N", 0.3333, 1.0, 0.1264], ["N", 0.1667, 0.1667, 0.1264], ["N", 0.3333, 0.5, 0.1264], ["N", 0.5, 0.8333, 0.1264], ["N", 0.5, 0.3333, 0.1264], ["N", 0.6667, 0.6667, 0.1264], ["N", 0.8333, 1.0, 0.1264], ["N", 0.6667, 0.1667, 0.1264], ["N", 0.8333, 0.5, 0.1264], ["N", 0.0, 0.8333, 0.1264], ["N", 1.0, 0.3333, 0.1264], ["Ga", 0.1667, 0.6667, 0.1687], ["Ga", 0.3333, 1.0, 0.1687], ["Ga", 0.1667, 0.1667, 0.1687], ["Ga", 0.3333, 0.5, 0.1687], ["Ga", 0.5, 0.8333, 0.1687], ["Ga", 0.5, 0.3333, 0.1687], ["Ga", 0.6667, 0.6667, 0.1687], ["Ga", 0.8333, 1.0, 0.1687], ["Ga", 0.6667, 0.1667, 0.1687], ["Ga", 0.8333, 0.5, 0.1687], ["Ga", 0.0, 0.8333, 0.1687], ["Ga", 1.0, 0.3333, 0.1687], ["N", 0.0, 0.5, 0.1826], ["N", 0.1667, 0.8333, 0.1826], ["N", 0.0, 0.0, 0.1826], ["N", 0.1667, 0.3333, 0.1826], ["N", 0.3333, 0.6667, 0.1826], ["N", 0.3333, 0.1667, 0.1826], ["N", 0.5, 0.5, 0.1826], ["N", 0.6667, 0.8333, 0.1826], ["N", 0.5, 0.0, 0.1826], ["N", 0.6667, 0.3333, 0.1826], ["N", 0.8333, 0.6667, 0.1826], ["N", 0.8333, 0.1667, 0.1826], ["Ga", 0.0, 0.5, 0.225], ["Ga", 0.1667, 0.8333, 0.225], ["Ga", 0.0, 0.0, 0.225], ["Ga", 0.1667, 0.3333, 0.225], ["Ga", 0.3333, 0.6667, 0.225], ["Ga", 0.3333, 0.1667, 0.225], ["Ga", 0.5, 0.5, 0.225], ["Ga", 0.6667, 0.8333, 0.225], ["Ga", 0.5, 0.0, 0.225], ["Ga", 0.6667, 0.3333, 0.225], ["Ga", 0.8333, 0.6667, 0.225], ["Ga", 0.8333, 0.1667, 0.225], ["N", 0.1667, 0.6667, 0.2388], ["N", 0.3333, 1.0, 0.2388], ["N", 0.1667, 0.1667, 0.2388], ["N", 0.3333, 0.5, 0.2388], ["N", 0.5, 0.8333, 0.2388], ["N", 0.5, 0.3333, 0.2388], ["N", 0.6667, 0.6667, 0.2388], ["N", 0.8333, 1.0, 0.2388], ["N", 0.6667, 0.1667, 0.2388], ["N", 0.8333, 0.5, 0.2388], ["N", 0.0, 0.8333, 0.2388], ["N", 1.0, 0.3333, 0.2388], ["H", 0.3333, 1.0, 0.2609], ["H", 0.1667, 0.1667, 0.2609], ["H", 0.3333, 0.5, 0.2609], ["H", 0.5, 0.8333, 0.2609], ["H", 0.6667, 0.6667, 0.2609], ["H", 0.6667, 0.1667, 0.2609], ["H", 0.8333, 0.5, 0.2609], ["H", 0.0, 0.8333, 0.2609], ["H", 1.0, 0.3333, 0.2609], ["O", 0.5611, 0.8223, 0.7413], ["Ga", 0.0638, 0.099, 0.8855], ["Ga", 0.3217, 0.4865, 0.6648], ["O", 0.1889, 0.1689, 0.8119], ["O", 0.783, 0.5004, 0.9118], ["O", 0.5397, 0.969, 0.8578], ["O", 0.1009, 0.9384, 0.7482], ["O", 0.8001, 0.9667, 0.8615], ["O", 0.7114, 0.948, 0.8044], ["O", 0.0142, 0.9655, 0.9611], ["O", 0.4321, 0.4142, 0.8474], ["O", 0.33, 0.163, 0.9626], ["O", 0.6908, 0.8557, 0.9607], ["O", 0.4903, 0.3222, 0.9182], ["O", 0.9559, 0.4297, 0.8075], ["O", 0.064, 0.4196, 0.7511], ["Ga", 0.2093, 0.9055, 0.7184], ["O", 0.5987, 0.6258, 0.912], ["O", 0.3701, 0.7376, 0.9129], ["Ga", 0.8261, 0.8343, 0.6702], ["Ga", 0.8415, 0.8308, 0.9469], ["O", 0.3216, 0.1343, 0.6452], ["O", 0.2279, 0.9686, 0.799], ["Ga", 0.9429, 0.4705, 0.7688], ["O", 0.6576, 0.1517, 0.9119], ["Ga", 0.3247, 0.316, 0.9346], ["Ga", 0.6116, 0.6913, 0.731], ["O", 0.9544, 0.6457, 0.7693], ["O", 0.0376, 0.5636, 0.9608], ["O", 0.6987, 0.5872, 0.8026], ["O", 0.0004, 0.9663, 0.6472], ["Ga", 0.4342, 0.3445, 0.7338], ["O", 0.4801, 0.3664, 0.6948], ["Ga", 0.6791, 0.97, 0.765], ["O", 0.7502, 0.4008, 0.7632], ["O", 0.4745, 0.9091, 0.7871], ["Ga", 0.7986, 0.3268, 0.8307], ["Ga", 0.3695, 0.7585, 0.7637], ["O", 0.7553, 0.7194, 0.8535], ["O", 0.8207, 0.6735, 0.6503], ["Ga", 0.9342, 0.9239, 0.7388], ["O", 0.176, 0.3455, 0.6464], ["O", 0.0252, 0.701, 0.8384], ["O", 0.483, 0.2707, 0.7998], ["Ga", 0.1276, 0.8093, 0.7758], ["O", 0.1016, 0.986, 0.8648], ["Ga", 0.0913, 0.4374, 0.7095], ["O", 0.9539, 0.4965, 0.6483], ["Ga", 0.6473, 0.4925, 0.9357], ["O", 0.6745, 0.6854, 0.6933], ["O", 0.7055, 0.871, 0.6462], ["O", 0.8731, 0.8491, 0.9085], ["Ga", 0.7545, 0.582, 0.7644], ["O", 0.359, 0.032, 0.9182], ["O", 0.3332, 0.6608, 0.6486], ["O", 0.7894, 0.6538, 0.9608], ["O", 0.797, 0.4922, 0.6922], ["Ga", 0.1564, 0.9788, 0.6648], ["O", 0.9443, 0.1478, 0.9042], ["Ga", 0.6675, 0.0072, 0.6584], ["O", 0.5755, 0.5172, 0.7458], ["O", 0.6375, 0.1043, 0.7488], ["Ga", 0.3032, 0.1581, 0.7815], ["O", 0.1899, 0.6779, 0.7932], ["Ga", 0.6743, 0.0084, 0.9417], ["Ga", 0.0011, 0.2524, 0.938], ["O", 0.5352, 0.0285, 0.9603], ["O", 0.824, 0.2303, 0.8603], ["O", 0.6421, 0.3534, 0.6483], ["Ga", 0.9373, 0.5182, 0.9265], ["Ti", 0.7236, 0.7997, 0.8861], ["O", 0.3677, 0.5969, 0.7601], ["Ga", 0.5743, 0.9924, 0.8187], ["O", 0.6453, 0.3313, 0.96], ["O", 0.328, 0.4564, 0.9094], ["O", 0.6662, 0.181, 0.8077], ["O", 0.7859, 0.7578, 0.7502], ["Ga", 0.7762, 0.3228, 0.6723], ["O", 0.2729, 0.0696, 0.6967], ["Ga", 0.2238, 0.7138, 0.9396], ["Ti", 0.5337, 0.1796, 0.9315], ["Ga", 0.8626, 0.1066, 0.711], ["O", 0.2039, 0.8529, 0.9602], ["O", 0.1262, 0.2728, 0.8648], ["O", 0.6579, 0.919, 0.9068], ["Ga", 0.2423, 0.3232, 0.8337], ["O", 0.0436, 0.488, 0.8602], ["Ti", 0.2163, 0.0154, 0.9391], ["Ga", 0.4319, 0.6189, 0.9334], ["O", 0.9997, 0.394, 0.9165], ["Ga", 0.4232, 0.7905, 0.8746], ["O", 0.2643, 0.464, 0.7023], ["O", 0.1655, 0.3104, 0.9586], ["Ga", 0.5467, 0.0322, 0.7139], ["O", 0.2764, 0.296, 0.758], ["O", 0.5937, 0.184, 0.6899], ["O", 0.4945, 0.9667, 0.6446], ["Ga", 0.0983, 0.6731, 0.8714], ["O", 0.4758, 0.4893, 0.959], ["O", 0.1872, 0.831, 0.6468], ["Ga", 0.6421, 0.5174, 0.6733], ["O", 0.6812, 0.999, 0.6971], ["O", 0.4324, 0.1824, 0.7493], ["O", 0.2173, 0.448, 0.8107], ["Ga", 0.5966, 0.2241, 0.7722], ["Ga", 0.9976, 0.3241, 0.8793], ["O", 0.84, 0.1545, 0.9602], ["O", 0.493, 0.5134, 0.6484], ["Ga", 0.5742, 0.4219, 0.8226], ["Ga", 0.7098, 0.0655, 0.8797], ["O", 0.2655, 0.717, 0.8522], ["Ti", 0.9714, 0.6243, 0.6781], ["O", 0.5178, 0.6986, 0.8665], ["O", 0.3748, 0.8927, 0.6996], ["O", 0.9345, 0.8599, 0.8109], ["Ga", 0.2269, 0.4289, 0.7683], ["O", 0.1865, 0.142, 0.9169], ["O", 0.0496, 0.8144, 0.6922], ["O", 0.9152, 0.9727, 0.7002], ["O", 0.734, 0.4449, 0.8416], ["O", 0.3298, 0.6523, 0.9621], ["Ga", 0.4641, 0.5226, 0.8804], ["Ga", 0.8458, 0.6494, 0.8305], ["Ga", 0.3377, 0.8187, 0.6633], ["Ti", 0.1425, 0.5632, 0.8227], ["O", 0.8653, 0.0494, 0.7493], ["O", 0.7928, 0.1856, 0.6465], ["O", 0.0908, 0.6888, 0.9102], ["O", 0.9139, 0.2861, 0.6994], ["Ga", 0.1108, 0.9801, 0.8262], ["Ga", 0.4442, 0.2023, 0.6765], ["O", 0.2524, 0.819, 0.7475], ["Ga", 0.7967, 0.8797, 0.8271], ["O", 0.085, 0.5951, 0.7003]]}, "definitions": "The barrier for holes is the channel's valence edge less the insulator's, and that for electrons is the insulator's conduction edge less the channel's. By our own rule, the glass's valence edge passes over one filled level for every 20 anions, which in oxides usually puts it 0.2 to 0.7 eV under the highest, and with nitrogen can put it further. Its conduction edge passes over up to as many empty levels that are spread over fewer than ten atoms.", "run_times": ["r²SCAN and HSE06 on the channel's crystal (4 atoms): 11 s on 16 vCPUs (Intel Xeon).", "melt, quench and vibrations of the glass with PET-MAD, 6 runs (120 atoms): 1,070 to 3,274 s each on 4 vCPUs (AMD EPYC, Intel Xeon).", "r²SCAN relaxation of the glass in the DFT code, 6 runs (120 atoms): 166 to 704 s each on 16 vCPUs (AMD EPYC, Intel Xeon).", "levels of the glass in the DFT code, once with HSE06 and twice with dielectric-dependent PBE0, 6 runs (120 atoms): 421 to 1,448 s each on 16 vCPUs (AMD EPYC, Intel Xeon).", "melt and quench of the insulator on the channel with PET-MAD, 10 runs (302 atoms): 1,034 to 2,246 s each on 16 vCPUs (AMD EPYC, Intel Xeon).", "r²SCAN relaxation of the stack in the DFT code, 10 runs (392 atoms): 393 to 723 s each on 16 vCPUs (AMD EPYC, Intel Xeon)."]}